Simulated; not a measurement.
{"formula": "Cm2SiO4(CO3)", "space_group": "P-1", "property": "relaxed structure and formation energy", "method": {"name": "r²SCAN", "program": "dft", "known_error": "On compounds of Pa to Cm in our tests, with or without rVV10, it missed over 50 measured formation enthalpies by 0.07 to 0.08 eV per atom and 147 volumes by 2.2% on average."}, "notes": ["DFT took every step of the relaxation. No distortion of lower symmetry was looked for, except any that an order of spins or orbitals brings, so the crystal may be unstable against one.", "The values with spin–orbit coupling rest on a further run, with no atom moved and the spins started along c. All the others leave it out. With Pa to Cm we haven't tested the coupling's effect on the formation energy against measurement, and it can differ much between functionals and between programs.", "The hull is built from a list of measured and predicted phases of these elements, in the same method. Most of those were relaxed by a learned potential and then loosely by DFT, which in a few left the potential's cell as it was.", "In our tests the cohesive energies of Th to Cm missed by up to 1 eV per atom.", "The density takes Cm's mass number as 247.", "A label such as Cm1 counts that element's sites, in the structure's order.", "Our list of phases has no other structure of this formula, so none was compared.", "Nearly all the compounds of Cm from which the hull is built are copies of like elements' compounds, so a missing competing phase is likelier than usual.", "Curium has no stable isotope, so this crystal is radioactive.", "The gap in r²SCAN is typically 20 to 30% too narrow, by our tests.", "With spin–orbit coupling a gap in r²SCAN is usually too narrow, so it needn't be nearer the real one than the gap without.", "r²SCAN can choose the wrong magnetic order, or give one to a crystal that really has none."], "values": {"formation_energy_eV_per_atom": -2.967, "energy_above_hull_meV_per_atom": 0, "cohesive_energy_eV_per_atom": 6.58, "band_gap_eV": 4.35, "gap_is_direct": false, "least_direct_gap_eV": 4.36, "density_g_per_cm3": 8.03, "volume_Å3_per_atom": 12.15, "magnetic_order": "antiferromagnetic", "kind_of_order_is_decided_in_this_method": true, "net_moment_μB_per_formula_unit": 0.0, "formation_energy_with_spin_orbit_eV_per_atom": -2.951, "band_gap_with_spin_orbit_eV": 3.7, "dimensions_of_bonding": 3, "is_polar": false, "nearest_neighbours_Å": {"C–O": 1.28, "Si–O": 1.62, "Cm–O": 2.37}, "neighbours": {"Cm1": "8 O (7 at 2.37 to 2.51 and 1 at 2.97 Å) [1 more O at 3.08 Å]", "Cm2": "8 O at 2.40 to 2.57 Å", "Si": "4 O at 1.62 to 1.66 Å [SiO₄ tetrahedron, angles 103 to 114°]", "C": "3 O (2 at 1.28 and 1 at 1.29 Å)", "O1": "1 Si at 1.64 Å and 3 Cm (1 at 2.39, 1 at 2.45 and 1 at 2.97 Å)", "O2, O4 and O7": "1 C at 1.28 to 1.29 Å and 2 Cm at 2.40 to 2.57 Å", "O3": "1 Si at 1.66 Å and 3 Cm (1 at 2.48, 1 at 2.49 and 1 at 2.50 Å)", "O5 and O6": "1 Si at 1.62 to 1.63 Å and 2 Cm at 2.37 to 2.43 Å"}, "shortest_distances_of_other_pairs_Å": {"Cm–Si": 3.14, "Cm–C": 3.27, "Cm–Cm": 3.58, "Si–Si": 3.75}, "lowest_mixture_of_other_formulas": [{"formula": "Cm2O2(CO3)", "space_group": "Cmcm", "share_of_atoms": 0.727, "formation_energy_eV_per_atom": -2.863, "structure_is_by_analogy": true}, {"formula": "SiO2", "space_group": "P3_221", "share_of_atoms": 0.273, "formation_energy_eV_per_atom": -3.021, "structure_is_from": "the Materials Project"}], "energy_above_that_mixture_meV_per_atom": -61}, "structure": {"cell": {"a": 6.616, "b": 6.666, "c": 6.86, "alpha": 94.15, "beta": 117.44, "gamma": 91.56}, "sites": [["Cm", "2i", 0.2195, 0.3591, 0.2944], ["Cm", "2i", 0.247, 0.0945, 0.7939], ["Si", "2i", 0.2487, 0.8499, 0.2703], ["C", "2i", 0.317, 0.5947, 0.7668], ["O", "2i", -0.0071, 0.2728, 0.9073], ["O", "2i", 0.174, 0.7249, 0.7528], ["O", "2i", 0.1661, 0.0213, 0.4012], ["O", "2i", 0.238, 0.4185, 0.6611], ["O", "2i", 0.4007, 0.6867, 0.4298], ["O", "2i", 0.3759, 0.9679, 0.1534], ["O", "2i", 0.4682, 0.3624, 0.1194]], "relaxed_in": "r²SCAN", "before_relaxation": {"source": "a guess, made by putting other elements into another crystal's structure, with its cell estimated from like compounds, by learned potentials and a fit to DFT's volumes", "space_group": "P-1", "cell": {"a": 6.603, "b": 6.712, "c": 6.801, "alpha": 95.6, "beta": 116.4, "gamma": 92.59}, "sites": [["Cm", "2i", 0.2439, 0.332, 0.3074], ["Cm", "2i", 0.2507, 0.0867, 0.7962], ["Si", "2i", 0.2347, 0.8427, 0.2593], ["C", "2i", 0.3017, 0.5917, 0.7656], ["O", "2i", 0.0179, 0.2516, 0.9311], ["O", "2i", 0.1543, 0.7158, 0.7498], ["O", "2i", 0.1667, 0.0135, 0.41], ["O", "2i", 0.2346, 0.4092, 0.6653], ["O", "2i", 0.3741, 0.6721, 0.404], ["O", "2i", 0.3772, 0.969, 0.1589], ["O", "2i", 0.4846, 0.3501, 0.1229]]}}, "notes_on_the_results": {"notes": ["Through its 8 O, each Cm shares edges with 5 Cm and 1 Si, and corners with 1 Cm, 3 Si and 3 C. Through its 4 O, Si shares edges with 2 Cm, and corners with 6 Cm. Through its 3 O, C shares corners with 6 Cm.", "The formation energy is relative to antiferromagnetic distorted double hcp Cm, diamond Si, graphite and O₂ molecules.", "The band gap is indirect, from the zone-boundary point k = (0, 0, 0.5) to the zone-boundary point k = (0, 0.5, −0.5). The least direct gap lies at the zone-boundary point k = (0, 0, 0.5). Here k is in the reciprocal axes of the conventional cell."]}, "run_times": {"relaxation_and_ground_state": ["r²SCAN single point, 39 runs (spin-polarised): from 12 s (44 atoms, 24 k-points, light settings) to 2.3 min (22 atoms, 180 k-points) on 16 vCPUs, summing to 25 min.", "r²SCAN relaxation (22 atoms, 48 k-points, spin-polarised, 12 steps): 2.9 min on 16 vCPUs (Intel Xeon).", "r²SCAN single point with band energies, 3 runs (22 atoms, spin-polarised): from 60 s (3×3×3 k-mesh, bands at 15 k-points) to 4.4 min (180 k-points, bands at 155 k-points) on 16 vCPUs (Intel Xeon), summing to 7.1 min.", "r²SCAN+SOC single point with band energies, 2 runs (22 atoms, 3×3×3 k-mesh): 6.0 min (bands at 15 k-points) and 50 min (with a search for the band edges over many further k-points) on 16 vCPUs (Intel Xeon).", "Together these used 24 vCPU-hours."]}}